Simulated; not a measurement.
{"formula": "CaYAlO4", "space_group": "I4mm", "property": "phonon spectrum", "method": {"name": "harmonic phonons by finite displacements in r²SCAN", "program": "Our DFT code for the forces and phonopy 4.13 for the interpolation, with our own scripts for the force constants and sums", "known_error": "In our tests of r²SCAN, 11 of 136 crystals with a measured structure had an imaginary mode, and in 7 crystals whose lowest mode was at 20i to 73i cm⁻¹, VASP's lay within 9 cm⁻¹ of it."}, "notes": ["The force constants are from frozen waves at 10 distinct wavevectors, on a superlattice that is at least 10 Å across.", "The LO–TO splitting is from Born charges and ε∞ found by perturbation theory in our DFT code with r²SCAN.", "The optical frequencies at Γ are without the shift of the longitudinal modes.", "The zone's boundary is listed only where a wave doubles the cell.", "The dispersion's lines are in the reciprocal axes of the conventional cell, and run from Γ up to the wave that doubles the primitive cell. A point with * is interpolated, which is least sure for the lowest branches, and can make a real mode imaginary. At ζ = 0 the longitudinal modes have their shift for that direction.", "A negative frequency is an imaginary one.", "Wavevectors q are in the reciprocal axes of the conventional cell.", "The remaining notes are on the crystal's structure and ground state.", "The gap in r²SCAN is typically 20 to 30% too narrow, by our tests."], "caution": "Some of these results are doubtful; see the notes after them.", "structure": {"cell": {"a": 3.639, "c": 11.803}, "sites": [["Ca", "2a", 0, 0, 0], ["Y", "2a", 0, 0, 0.2847], ["Al", "2a", 0, 0, 0.6378], ["O", "2a", 0, 0, 0.4735], ["O", "2a", 0, 0, 0.8108], ["O", "4b", 0, 0.5, 0.1487]], "relaxed_in": "r²SCAN", "starting_structure": "a calculated one from the Materials Project"}, "values": {"has_imaginary_modes": true, "most_imaginary_frequency_cm-1": -97, "most_imaginary_at": "q = (1/2, 1/2, 0)", "highest_frequency_cm-1": 873, "optical_frequencies_at_gamma_cm-1": [128, 128, 181, 181, 285, 303, 303, 312, 312, 332, 341, 366, 472, 472, 552, 616, 810, 810], "highest_longitudinal_frequency_at_gamma_cm-1": 867, "frequencies_at_zone_boundary_cm-1": {"q = (1/2, 1/2, 0)": [-97, 59, 92, 173, 175, 186, 197, 261, 262, 277, 352, 362, 444, 464, 471, 516, 590, 607, 609, 611, 856], "q = (0, 0, 1)": [94, 94, 138, 138, 192, 192, 200, 246, 250, 250, 294, 334, 334, 338, 473, 473, 551, 630, 685, 810, 810], "q = (1/2, 0, 1/2)": [112, 134, 145, 157, 176, 223, 229, 286, 297, 299, 336, 410, 419, 421, 447, 465, 527, 546, 668, 792, 802]}, "dispersion_cm-1": {"(ζ, 0, 0)": {"ζ = 0": [0, 0, 0, 128, 144, 181, 285, 298, 303, 311, 312, 331, 332, 341, 366, 472, 552, 595, 616, 810, 867], "ζ = 1/4*": [91, 115, 139, 140, 176, 187, 214, 274, 306, 313, 341, 344, 379, 403, 420, 462, 521, 596, 618, 807, 840], "ζ = 1/2": [113, 121, 152, 156, 189, 223, 237, 255, 298, 298, 366, 409, 419, 419, 421, 489, 509, 556, 667, 792, 802], "ζ = 3/4*": [108, 116, 147, 155, 160, 211, 225, 264, 264, 288, 305, 360, 364, 387, 464, 508, 543, 579, 627, 806, 830], "ζ = 1": [94, 94, 138, 138, 192, 192, 200, 246, 250, 250, 294, 334, 334, 338, 473, 473, 551, 630, 685, 810, 810]}, "(ζ, ζ, 0)": {"ζ = 0": [0, 0, 0, 128, 144, 181, 285, 298, 303, 311, 312, 331, 332, 341, 366, 472, 552, 595, 616, 810, 867], "ζ = 1/8*": [76, 80, 114, 131, 148, 186, 251, 277, 286, 303, 339, 346, 363, 380, 383, 483, 536, 601, 606, 789, 870], "ζ = 1/4": [94, 123, 147, 158, 181, 204, 207, 258, 263, 278, 361, 379, 390, 426, 449, 506, 520, 577, 615, 730, 872], "ζ = 3/8*": [50, 68, 168, 174, 180, 188, 194, 246, 261, 269, 356, 371, 422, 454, 481, 533, 547, 568, 622, 658, 864], "ζ = 1/2": [-97, 59, 92, 173, 175, 186, 197, 261, 262, 277, 352, 362, 444, 464, 471, 516, 590, 607, 609, 611, 856]}, "(0, 0, ζ)": {"ζ = 0": [0, 0, 0, 128, 128, 181, 181, 303, 303, 305, 312, 312, 332, 341, 472, 472, 546, 609, 703, 810, 810], "ζ = 1/4*": [36, 36, 60, 129, 129, 182, 182, 292, 292, 301, 320, 320, 327, 340, 472, 472, 546, 612, 701, 810, 810], "ζ = 1/2": [67, 67, 117, 131, 131, 185, 185, 274, 274, 289, 312, 328, 328, 339, 472, 472, 548, 618, 695, 810, 810], "ζ = 3/4*": [87, 87, 135, 135, 169, 189, 189, 257, 257, 267, 299, 332, 332, 338, 473, 473, 550, 626, 688, 810, 810], "ζ = 1": [94, 94, 138, 138, 192, 192, 200, 246, 250, 250, 294, 334, 334, 338, 473, 473, 551, 630, 685, 810, 810]}}, "density_of_states": {"bin_width_cm-1": 50, "percent_of_modes": [1, 4, 7, 13, 9, 9, 9, 6, 6, 8, 8, 4, 5, 2, 1, 2, 2, 3], "percent_imaginary": 0.6}, "mean_frequency_cm-1": null, "zero_point_energy_meV_per_atom": null, "vibrational_entropy_J_per_K_mol_atoms": null, "isochoric_heat_capacity_J_per_K_mol_atoms": null}, "ground_state": {"method": "r²SCAN", "program": "our DFT code", "energy_above_hull_meV_per_atom": 16, "magnetic_order": "none"}, "notes_on_the_results": {"notes": ["There are imaginary modes at 2 of the 10 wavevectors that were calculated. The lowest calculated mode is 97i cm⁻¹ at q = (1/2, 1/2, 0). It has 75% of its kinetic energy on O and 24% on Y. O moves furthest. So the crystal would distort at 0 K, unless zero-point motion prevents it. Heat can make such a structure stable, which harmonic phonons can't show.", "The sums over the modes don't count as values, since they need every mode to be real. With every imaginary mode, which is 0.6% of all, taken as a real one of the same size, the sums over the zone give a mean frequency of 368 cm⁻¹, a zero-point energy of 68.4 meV per atom, and at 298 K an entropy of 18.8 and a heat capacity of 18.9 J/(K·mol of atoms)."]}, "run_times": {"this_property": ["Our DFT code, r²SCAN single point, 40 runs: from 9 s (7 atoms, 256 k-points) to 25 s (14 atoms, 128 k-points) on 4 vCPUs (AMD EPYC), summing to 12 min.", "Our DFT code, r²SCAN single point, 44 runs (28 atoms, 64 k-points): 9 to 17 s each on 16 vCPUs (AMD EPYC), summing to 9.5 min.", "Our DFT code, r²SCAN DFPT permittivity and Born charges with their ground state (7 atoms, 147 k-points, further k-points of its own for the field's response): 6 s on 4 vCPUs (AMD EPYC).", "phonopy, phonon spectrum and thermal properties from given force constants (7 atoms): 2 s on 4 vCPUs (AMD EPYC).", "phonopy, phonon density of states from given force constants (7 atoms): 2 s on 4 vCPUs (AMD EPYC).", "phonopy, phonon dispersion from given force constants (7 atoms): 2 s on 4 vCPUs (AMD EPYC).", "Together these used 3.3 vCPU-hours."]}}